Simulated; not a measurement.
{"material": "amorphous Si₄₁B₃₄Li₂₅ oxide", "nominal_atomic_percent": {"B": 13.85, "Li": 10.18, "O": 59.27, "Si": 16.7}, "how_its_cells_were_made": "The learned potential PET-MAD-S 1.6 cooled 6 melts of about 100 atoms (starting temperature 3900 to 4400 K) at 110 to 120 K/ps, with its pressure corrected to DFT's, to 45% of their starting temperature, and then to 300 K in a few ps. VASP, in r²SCAN+rVV10 without spin, then relaxed each glass's atoms and volume at 0 K. Springs kept the hot anions from pairing. So fast a quench leaves more disorder than a real glass has, and the composition may really crystallise or unmix.", "caution": "Some of these results are doubtful; see the notes after them.", "cells": 6, "density": {"method": "The volume that VASP's r²SCAN+rVV10 gave after the learned potential's quench.", "known_error": "It was 4% from the measured density (root mean square) in 45 oxide glasses and dense films.", "g_per_cm3": 2.18}, "thermal_conductivity": {"method": "Calculated by the harmonic theory of Allen and Feldman, in r²SCAN+rVV10 without spin, by our plane-wave PAW DFT code. That relaxed each cell's atoms again at its volume, to 0.003 eV/Å, and found its force constants by perturbation theory, at 500 eV and Γ. They were interpolated to 4×4×4 wavevectors, with the long-ranged forces of the Born charges. A mode's diffusivity sums its couplings to the others by the heat flux, and we gave that sum's delta function a Gaussian's standard deviation of 1.6 to 1.7 meV, which is four spacings of the lower half of the modes. The modes have Bose–Einstein statistics, and the structure is frozen at every temperature. Anharmonicity, the long free paths of sound waves, any electrons' heat and a film's interfaces are left out.", "known_error": "It usually reads low, and it failed its check on films. For about 55 bulk oxide glasses at room temperature, it gave a median 0.8 of the measured value, and 0.65 to 1.1 for eight in ten. About a quarter of those were measured as diffusivities, which we multiplied by our own heat capacities. For 19 oxide and nitride films the median was 0.8 too, but that range was 0.5 to 1.6, and it predicted the changes between one laboratory's films no better than assuming none. In–Zn and In–Ga–Zn oxides read 0.45 to 0.75, and no oxide of Hf or Zr could be checked. Other temperatures are nearly unchecked, and the cold values can be much lower still, as Si₃N₄'s was at 100 K.", "numerical_tests": "In tests on three to fourteen oxide cells each, other k-points, a higher cutoff or HSE06 moved the value at 300 K by under 2%. Twice the atoms moved Al₂O₃'s by 2%, and SiO₂'s by −1 ± 8%. VASP's force constants, with our own sum, agreed within 3% in two cells.", "cautions": ["Some of these results are doubtful; see the notes after them."], "at_300_k_w_per_m_k": 0.811, "its_standard_error_over_the_cells": 0.03, "by_cell_at_300_k_w_per_m_k": {"1": 0.801, "2": 0.882, "3": 0.744, "4": 0.728, "5": 0.868, "6": 0.845}, "thermal_diffusivity_at_300_k_mm2_per_s": 0.421, "by_temperature_w_per_m_k": {"100 K": 0.394, "150 K": 0.55, "200 K": 0.663, "250 K": 0.747, "300 K": 0.811, "400 K": 0.902, "500 K": 0.96, "600 K": 0.999}, "notes_on_the_results": {"cautions": ["In cell 5, some interpolated modes away from Γ are imaginary, and are left out."]}}, "minimum_thermal_conductivity": {"method": "Cahill and Pohl's formula, for comparison, with the speeds of sound from Voigt's averages of VASP's r²SCAN+rVV10 elastic constants. For those a learned potential proposed how the ions follow a strain.", "known_error": "For about 75 oxides and nitrides, the value at 300 K was a median 1.0 times the measured one, and 0.7 to 1.6 for eight in ten. Such cells' Young's moduli average about a fifth under the measured ones, so the speeds are probably a tenth low.", "longitudinal_and_transverse_speeds_km_per_s": [5.35, 3.19], "at_300_k_w_per_m_k": 1.1, "at_high_temperature_w_per_m_k": 1.2}, "thermodynamics": {"method": "Our harmonic sums over the same r²SCAN+rVV10 modes of our DFT code, at constant volume.", "known_error": "They weren't checked against measurements. They leave out anharmonicity, expansion, the glass transition and the configurational entropy.", "heat_capacity_j_per_g_k": {"100 K": 0.315, "150 K": 0.493, "200 K": 0.646, "250 K": 0.776, "300 K": 0.886, "400 K": 1.05, "500 K": 1.17, "600 K": 1.25}, "vibrational_entropy_at_300_k_j_per_k_and_mole_of_atoms": 13.9, "zero_point_energy_mev_per_atom": 108.0}, "vibrations": {"method": "Our sums over the same harmonic r²SCAN+rVV10 modes and Allen–Feldman diffusivities of our DFT code, with the cells pooled. A participation ratio is 1 where all atoms share a mode's energy equally.", "known_error": "They weren't checked against measurements. In four cells of various glasses, VASP's wavenumbers agreed within about 5 cm⁻¹ (root mean square). So small a cell describes the lowest band poorly, and overstates a localised mode's participation ratio.", "columns": ["per cent of the modes", "their mean diffusivity in mm²/s", "per cent of the conductivity at 300 K", "their mean participation ratio at Γ", "per cent of the infrared intensity at Γ, by the Born charges of every cell"], "by_wavenumber_per_cm": {"0 to 100": [6.0, 0.772, 18.8, 0.43, 0.1], "100 to 200": [11.6, 0.568, 25.7, 0.4, 0.8], "200 to 300": [11.3, 0.463, 19.0, 0.38, 1.9], "300 to 400": [11.4, 0.381, 14.2, 0.39, 3.7], "400 to 500": [10.5, 0.328, 9.8, 0.41, 6.2], "500 to 600": [8.1, 0.234, 4.5, 0.31, 5.0], "600 to 700": [7.0, 0.218, 2.9, 0.26, 4.6], "700 to 800": [5.6, 0.221, 1.9, 0.25, 3.7], "800 to 900": [4.5, 0.142, 0.8, 0.18, 6.3], "900 to 1000": [5.4, 0.153, 0.7, 0.17, 12.8], "1000 to 1100": [5.9, 0.188, 0.7, 0.17, 19.7], "1100 to 1200": [5.4, 0.226, 0.6, 0.17, 12.0], "1200 to 1300": [1.9, 0.18, 0.1, 0.08, 6.6], "1300 to 1400": [2.3, 0.137, 0.1, 0.07, 6.3], "1400 to 1500": [2.1, 0.169, 0.1, 0.06, 7.3], "1500 to 1600": [0.6, 0.074, 0.0, 0.03, 1.9], "2000 to 2100": [0.2, 0.028, 0.0, 0.02, 0.9]}}, "dielectric_response": {"method": "Perturbation theory in r²SCAN+rVV10 by our DFT code, on a shifted 2×2×2 mesh, with the ions' part from the harmonic modes at Γ. One soft mode can dominate that part in a cell, so these are medians over every cell.", "known_error": "These weren't themselves checked against measurements. In 356 oxide cells both constants were a median 2% above those of a method in VASP, whose static constant erred by about 25% against measured oxides. That one was 1.6 to 1.8 times too high for five of nine films with much La or Zr, and only 0.4 to 0.6 of the four highest measured constants, those of Nb₂O₅, SrTa₂O₆, LaLuO₃ and a bismuth borate.", "electronic_dielectric_constant": 2.25, "static_dielectric_constant": 4.84, "mean_born_charges_e": {"B": 2.22, "Li": 1.05, "O": -1.59, "Si": 3.15}}, "notes_on_the_results": {"caution": ["In these cells, as last relaxed in r²SCAN+rVV10 by our DFT code, boron has only two neighbours within 2 Å at 4 of 83 sites. The learned potential's fast quench often leaves such atoms, which a real glass needn't have. In r²SCAN+rVV10, cells with them typically have a harmonic mode at 1,800 to 2,100 cm⁻¹, which cells without them lack."]}, "run_times": ["r²SCAN+rVV10 relaxation, perturbation theory with a field and Allen–Feldman sums in our DFT code, 6 runs (98 to 101 atoms): 334 to 484 s each on 16 vCPUs (AMD EPYC)."]}